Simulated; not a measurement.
{"formula": "Ni2BiS", "space_group": "Pmma", "property": "electric field gradients and quadrupole couplings", "method": {"name": "r²SCAN+rVV10", "program": "our DFT code", "known_error": "In our tests on 74 crystals, 83 quadrupole couplings of various elements lay typically 10% from the measured ones, and within 25% four times in five, though small ones can be far off."}, "notes": ["The gradients are for atoms at rest. Vzz is the tensor's principal value of largest size. A coupling is the size of eQVzz/h, for the isotope's tabulated quadrupole moment Q (Stone, IAEA, INDC(NDS)-0833, 2021, and for Bi arXiv:2503.19488). A site's number counts its element's sites in the structure's order. The gradients are calculated with harder PAW data than usual, which can change the gradients at elements other than Bi by about a tenth.", "Spin–orbit coupling is left out, which can move the gradients at and beside Bi. In our tests it moved some heavy elements' by next to nothing, and Bi's in Bi₂Se₃ by over half."], "caution": "Some of these results are doubtful; see the notes after them.", "values": {"sites": {"Ni1": {"Vzz_1e21_V_per_m2": 5.39, "asymmetry": 0.32, "isotope": "61Ni", "quadrupole_coupling_size_MHz": 21.1, "highest_NQR_line_MHz": 10.7}, "Ni2": {"Vzz_1e21_V_per_m2": 1.23, "asymmetry": 0.75, "isotope": "61Ni", "quadrupole_coupling_size_MHz": 4.83, "highest_NQR_line_MHz": 2.63}, "Bi": {"Vzz_1e21_V_per_m2": -70.0, "asymmetry": 0.08, "Vzz_axis": "along c (towards a neighbouring Ni)", "isotope": "209Bi", "quadrupole_coupling_size_MHz": 715, "highest_NQR_line_MHz": 119}, "S": {"Vzz_1e21_V_per_m2": 2.31, "asymmetry": 0.82, "isotope": "33S", "quadrupole_coupling_size_MHz": 3.88, "highest_NQR_line_MHz": 2.15}}}, "structure": {"cell": {"a": 5.399, "b": 3.942, "c": 6.594}, "sites": [["Ni", "2a", 0, 0, 0], ["Ni", "2f", 0.25, 0.5, 0.1301], ["Bi", "2f", 0.25, 0.5, 0.7432], ["S", "2e", 0.25, 0, 0.2691]], "relaxed_in": "r²SCAN+rVV10", "starting_structure": "a calculated one from the Alexandria database"}, "ground_state": {"method": "r²SCAN+rVV10", "program": "our DFT code", "energy_above_hull_meV_per_atom": 48, "magnetic_order": "none"}, "notes_on_the_results": {"notes": ["By Löwdin's projections, Bi's p orbital along the axis of Vzz holds 1.21 electrons, and the two across it 0.95 each on average. These counts move charge from anions to cations, so they compare only between sites with like neighbours, and to about 0.03 electron. In our tests such counts followed large changes of a gradient, but not always those of about 10%.", "The gradient at Ni1 and Ni2 is less sure than the known error says. In our repeats of gradients over 0.3 × 10²¹ V/m² that passed our other checks, our DFT code's and VASP's sizes differed by over a quarter at 17 of 48 sites of Ni and 12 of 44 of Ir, against 4% of all others.", "At Ni1, Ni2 and S, a coarser mesh of k-points may change the gradient by up to a quarter, or by 0.04 × 10²¹ V/m² where it is small.", "Where the asymmetry is near 1, Vzz's sign and axis say little."]}, "run_times": {"this_property": ["Our DFT code, r²SCAN+rVV10 single point with electric field gradients, 2 runs (8 atoms, 800 eV cutoff): 35 s (1,344 k-points) and 60 s (2,700 k-points) on 16 vCPUs (AMD EPYC).", "Our DFT code, r²SCAN+rVV10 single point (8 atoms, 630 k-points): 33 s on 4 vCPUs (AMD EPYC).", "Together these used 28 vCPU-minutes."]}}